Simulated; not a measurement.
{"formula": "AlN", "space_group": "P6_3mc", "property": "the elastic constants, and the bulk, shear and Young's moduli", "method": {"name": "small strains, starting from the crystal as relaxed in revPBE", "program": "our DFT code", "run_in": "revPBE", "as_run": ["Our DFT code strained the relaxed crystal, in revPBE."], "in_general": "The cell is strained slightly along each independent direction, its atoms are relaxed, and the elastic constants are read from the stresses, in the ground state's own method and magnetic order. The moduli are Hill's means for a dense polycrystal at 0 K. They say how a perfect crystal gives at first, and nothing of when it yields or breaks. Our DFT code, VASP or ABINIT gives the forces and stresses, and our own scripts fit the constants to them. Outside our DFT code they also relax the atoms, and they correct VASP's stress for its cutoff."}, "notes": ["Our DFT code strained the relaxed crystal, in revPBE."], "structure": {"cell": {"a": 3.145, "c": 5.042}, "sites": [["Al", "2b", "1/3", "2/3", 0], ["N", "2b", "1/3", "2/3", 0.3815]], "relaxed_in": "revPBE", "starting_structure": "a measured one from the Crystallography Open Database"}, "values": {"bulk_modulus_in_GPa": 187, "shear_modulus_in_GPa": 119, "Young's_modulus_in_GPa": 294}, "notes_on_the_results": {"notes": ["Elastic constants in GPa (atoms relaxed under strains of about 1%, x along a and y in the plane of a and b): C₁₁ = 364, C₁₂ = 122, C₁₃ = 93.6, C₃₃ = 344, C₄₄ = 110.", "A polycrystal, by Hill's mean: bulk modulus 187 GPa, shear modulus 119 GPa, Young's modulus 294 GPa, Poisson's ratio 0.24."]}, "run_times": {"this_calculation": ["Our DFT code, revPBE relaxation in a fixed cell for the elastic constants, 4 runs (4 atoms, 486 k-points): from 3 s (3 steps) to 25 s (4 steps) on 4 vCPUs (Intel Xeon), summing to 38 s."]}}